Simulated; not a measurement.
{"formula": "BaP4O11", "space_group": "P2_1/c", "property": "electric field gradients and quadrupole couplings", "method": {"name": "r²SCAN", "program": "dft", "known_error": "In our tests on 74 crystals, 83 quadrupole couplings of various elements lay typically 10% from the measured ones, and within 25% four times in five, though small ones can be far off."}, "notes": ["The gradients are for atoms at rest. Vzz is the tensor's principal value of largest size. A coupling is the size of eQVzz/h, for the isotope's tabulated quadrupole moment Q (Stone, IAEA, INDC(NDS)-0833, 2021). A site's number counts its element's sites in the structure's order.", "The remaining notes are on the crystal's structure and ground state.", "The gap in r²SCAN is typically 20 to 30% too narrow, by our tests."], "caution": "Some of these results are doubtful; see the notes after them.", "values": {"sites": {"Ba": {"Vzz_1e21_V_per_m2": 15.2, "asymmetry": 0.93, "isotope": "137Ba", "quadrupole_coupling_size_MHz": 86.9, "highest_NQR_line_MHz": 49.4}, "P1": {"Vzz_1e21_V_per_m2": -6.85, "asymmetry": 0.25}, "P2": {"Vzz_1e21_V_per_m2": -6.59, "asymmetry": 0.46}, "P3": {"Vzz_1e21_V_per_m2": -10.6, "asymmetry": 0.35}, "P4": {"Vzz_1e21_V_per_m2": -10.5, "asymmetry": 0.4}, "O1": {"Vzz_1e21_V_per_m2": 7.96, "asymmetry": 0.27, "Vzz_axis": "towards a neighbouring P", "isotope": "17O", "quadrupole_coupling_size_MHz": 4.93, "highest_NQR_line_MHz": 1.46}, "O2": {"Vzz_1e21_V_per_m2": 7.84, "asymmetry": 0.14, "Vzz_axis": "towards a neighbouring P", "isotope": "17O", "quadrupole_coupling_size_MHz": 4.86, "highest_NQR_line_MHz": 1.45}, "O3": {"Vzz_1e21_V_per_m2": 7.96, "asymmetry": 0.13, "Vzz_axis": "towards a neighbouring P", "isotope": "17O", "quadrupole_coupling_size_MHz": 4.93, "highest_NQR_line_MHz": 1.47}, "O4": {"Vzz_1e21_V_per_m2": 7.81, "asymmetry": 0.15, "Vzz_axis": "towards a neighbouring P", "isotope": "17O", "quadrupole_coupling_size_MHz": 4.83, "highest_NQR_line_MHz": 1.44}, "O5": {"Vzz_1e21_V_per_m2": 13.6, "asymmetry": 0.23, "Vzz_axis": "at 20° to its shortest bond (to P)", "isotope": "17O", "quadrupole_coupling_size_MHz": 8.42, "highest_NQR_line_MHz": 2.5}, "O6": {"Vzz_1e21_V_per_m2": 14.5, "asymmetry": 0.34, "Vzz_axis": "at 18° to its shortest bond (to P)", "isotope": "17O", "quadrupole_coupling_size_MHz": 8.97, "highest_NQR_line_MHz": 2.63}, "O7": {"Vzz_1e21_V_per_m2": 7.64, "asymmetry": 0.11, "Vzz_axis": "towards a neighbouring P", "isotope": "17O", "quadrupole_coupling_size_MHz": 4.73, "highest_NQR_line_MHz": 1.42}, "O8": {"Vzz_1e21_V_per_m2": 7.91, "asymmetry": 0.15, "Vzz_axis": "towards a neighbouring P", "isotope": "17O", "quadrupole_coupling_size_MHz": 4.89, "highest_NQR_line_MHz": 1.46}, "O9": {"Vzz_1e21_V_per_m2": 14.8, "asymmetry": 0.27, "Vzz_axis": "at 21° to its shortest bond (to P)", "isotope": "17O", "quadrupole_coupling_size_MHz": 9.13, "highest_NQR_line_MHz": 2.7}, "O10": {"Vzz_1e21_V_per_m2": 13.0, "asymmetry": 0.41, "Vzz_axis": "at 24° to its shortest bond (to P)", "isotope": "17O", "quadrupole_coupling_size_MHz": 8.06, "highest_NQR_line_MHz": 2.35}, "O11": {"Vzz_1e21_V_per_m2": 13.5, "asymmetry": 0.4, "Vzz_axis": "at 23° to its shortest bond (to P)", "isotope": "17O", "quadrupole_coupling_size_MHz": 8.38, "highest_NQR_line_MHz": 2.44}}}, "structure": {"cell": {"a": 6.559, "b": 21.686, "c": 8.434, "beta": 110.11}, "sites": [["Ba", "4e", -0.0434, 0.1088, 0.352], ["P", "4e", 0.3374, 0.0648, 0.8076], ["P", "4e", 0.4169, 0.683, 0.5939], ["P", "4e", 0.4518, 0.6956, 0.9581], ["P", "4e", 0.3555, 0.0342, 0.1522], ["O", "4e", 0.1773, 0.0509, 0.642], ["O", "4e", 0.2191, 0.6582, 0.47], ["O", "4e", 0.2505, 0.6813, -0.0085], ["O", "4e", 0.1763, 0.0369, 0.2183], ["O", "4e", 0.2493, 0.0427, -0.0519], ["O", "4e", 0.3848, 0.7097, 0.7555], ["O", "4e", 0.4457, 0.5721, 0.2862], ["O", "4e", 0.3528, 0.1566, 0.4882], ["O", "4e", 0.384, 0.1362, 0.84], ["O", "4e", 0.4283, 0.5385, 0.656], ["O", "4e", 0.5331, 0.735, 0.5279]], "relaxed_in": "r²SCAN", "starting_structure": "a calculated one from the Materials Project"}, "ground_state": {"method": "r²SCAN", "program": "dft", "energy_above_hull_meV_per_atom": 14, "magnetic_order": "none"}, "notes_on_the_results": {"notes": ["By Löwdin's projections, O5's p orbital along the axis of Vzz holds 1.47 electrons, and the two across it 1.80 each on average; O6's p orbital along the axis of Vzz holds 1.48 electrons, and the two across it 1.81 each on average; O9's p orbital along the axis of Vzz holds 1.47 electrons, and the two across it 1.82 each on average. These counts move charge from anions to cations, so they compare only between sites with like neighbours, and to about 0.03 electron. In our tests such counts followed large changes of a gradient, but not always those of about 10%.", "Where the asymmetry is near 1, Vzz's sign and axis say little.", "The remaining notes are on the crystal's structure and ground state.", "The crystal's relaxation moved far from the starting structure.", "Another structure of this formula, one from the Materials Project in space group P2_1/c too but with its atoms arranged differently, lies 9 meV per atom below the crystal."]}, "run_times": {"this_property": ["r²SCAN single point with electric field gradients (64 atoms, 48 k-points): 29 s on 16 vCPUs (AMD EPYC).", "r²SCAN single point (64 atoms, 48 k-points): 2.1 min on 16 vCPUs (Intel Xeon).", "Together these used 41 vCPU-minutes."]}}